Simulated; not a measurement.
{"formula": "YNbO4", "space_group": "C2/m", "property": "band gap", "method": {"name": "HSE06, without phonons or spin–orbit coupling, but for the values that name the coupling", "program": "dft"}, "notes": ["Coordinates of k are in the reciprocal axes of the conventional cell."], "caution": "The crystal's structure or ground state is in some doubt; see the notes after the results.", "values": {"band_gap_eV": 4.87, "gap_type": "indirect", "valence_top_at": "zone-boundary point k = (0.5, 0.5, 0)", "conduction_bottom_at": "zone-boundary point k = (0, 0, 0.5)", "least_direct_gap_eV": 5.44, "least_direct_gap_at": "zone-boundary point k = (0, 0, 0.5)", "band_gap_with_spin_orbit_eV": 4.87}, "measured": ["Measured on YNbO4 (C2/c): band gap 4.1 eV.", "Measured on YNbO4 (C2/c): band gap 4.4 eV (transmittance).", "Measured on YNbO4 (monoclinic fergusonite, C2/c): band gap 4.56 eV (powder, 300 K, diffuse reflectance).", "Measured on YNbO4 (monoclinic fergusonite, C2/c): band gap 4.55 eV (powder, UV-vis diffuse reflectance).", "Measured on YNbO4 (C2/c): optical gap 4.3 eV (luminescence excitation spectrum)."], "structure": {"cell": {"a": 13.476, "b": 3.975, "c": 7.14, "beta": 106.32}, "sites": [["Y", "4i", 0.1956, 0, 0.2866], ["Nb", "4i", 0.0974, 0, 0.7049], ["O", "4i", 0.0486, 0, 0.3682], ["O", "4i", 0.1329, 0, 0.9693], ["O", "4i", 0.2398, 0, 0.6391], ["O", "4i", 0.3778, 0, 0.3107]], "relaxed_in": "r²SCAN", "starting_structure": "a calculated one from the Open Quantum Materials Database"}, "ground_state": {"method": "r²SCAN", "program": "dft", "energy_above_hull_meV_per_atom": 116, "band_gap_eV": 3.84, "magnetic_order": "none"}, "notes_on_the_results": {"notes": ["Spin–orbit coupling doesn't change the gap in r²SCAN on this structure, and so is taken not to change HSE06's.", "The remaining notes are on the crystal's structure and ground state.", "The crystal lies 116 meV per atom above another structure of this formula, a measured one (COD 1530910) in space group C2/c."], "on_the_method": {"known_error": "In our tests on 35 oxides of early transition metals to which it gave over 4 eV, HSE06's gap was always wider than the measured one, mostly an edge of absorption, by 1.0 eV on average."}}, "run_times": {"this_property": ["HSE06 single point with band energies (12 atoms, 36 k-points, bands at 4 k-points): 12 s on 16 vCPUs (AMD EPYC).", "r²SCAN+SOC single point with band energies (12 atoms, 60 k-points, with a search for the band edges over many further k-points): 13 s on 16 vCPUs (AMD EPYC).", "Together these used 6.7 vCPU-minutes.", "Of these, the runs added for a study of the band edges with spin–orbit coupling (methods run: r²SCAN+SOC) used 3.5 vCPU-minutes.", "A calculation may also rest on runs that weren't added for it."]}}